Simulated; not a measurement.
{"formula": "Sr(NO3)2", "space_group": "Pa-3", "property": "surface energy and band edges", "of": {"face": "(1 1 1)", "termination": "3 O, with 3 O at 0.09 Å and 3 N at 0.64 Å beneath it as cut"}, "method": {"name": "r²SCAN on a slab, with HSE06 for the band edges that are marked so", "program": "dft", "known_error": "In our tests on ten faces, ionisation energies were on average 0.4 eV off in HSE06 and 0.8 in r²SCAN, and up to 1.1 and 1.7 too low (MgO), and seven faces' affinities 0.3 and 0.4 eV off on average, and up to 0.9 and 1.2; the surface energy is untested."}, "notes": ["The band edges are the crystal's own, and leave out the face's states in the gap.", "The cut parts a slightly buckled plane of atoms, and a face that ends in the whole plane can have very different values.", "The cut breaks 11.5 Sr–O (2.71 to 2.82 Å) bonds per nm², for the two new faces together.", "The slab is bare and stoichiometric. A learned potential (PET-OMat) chose its cut and starting positions, from which r²SCAN relaxed it, with its middle held. A reconstruction may have been missed.", "The remaining notes are on the crystal's structure and ground state.", "The gap in r²SCAN is typically 20 to 30% too narrow, by our tests."], "structure": {"cell": {"a": 7.767}, "sites": [["Sr", "4a", 0, 0, 0], ["N", "8c", 0.3412, 0.3412, 0.3412], ["O", "24d", 0.0273, 0.7296, 0.7806]], "relaxed_in": "r²SCAN", "starting_structure": "a measured one from the Crystallography Open Database", "slab": {"atoms": 180, "thickness_A": 22.4, "surface_cell": {"a": 10.98, "b": 10.98, "gamma": 60.0}}}, "values": {"surface_energy_J_per_m2": 0.26, "ionisation_energy_eV": 8.81, "electron_affinity_eV": 4.42, "ionisation_energy_hse06_eV": 9.81, "electron_affinity_hse06_eV": 3.93, "gap_at_face_eV": 3.55, "filled_surface_states_above_valence_top_eV": 0.85, "tensile_surface_stress_averaged_over_directions_N_per_m": 0.2, "outer_atoms_move_out_from_slab_middle_A": {"O": -0.17}}, "ground_state": {"method": "r²SCAN", "program": "dft", "energy_above_hull_meV_per_atom": 0, "magnetic_order": "none"}, "run_times": {"this_property": ["The learned potential PET-OMat, first guess at the structure, which DFT may not use (36 atoms): 16 s on 4 vCPUs (Intel Xeon).", "The learned potential PET-OMat, screening and relaxations of candidate slabs, 4 runs: from 4.7 min (at most 128 atoms, 1 face) to 12 min (at most 200 atoms, 3 faces) on 16 vCPUs (AMD EPYC), summing to 31 min.", "r²SCAN relaxation in a fixed cell, 2 runs (cell with vacuum): 41 s (72 atoms, 9 k-points, 7 steps) and 63 s (108 atoms, 4 k-points, 10 steps) on 16 vCPUs (AMD EPYC).", "r²SCAN relaxation in a fixed cell (72 atoms, 6 k-points, cell with vacuum, 7 steps): 5 s on one H100 GPU.", "r²SCAN single point, 6 runs: from 9 s (36 atoms, 24 k-points) to 2.1 min (72 atoms, 6 k-points, cell with vacuum) on 4 vCPUs, summing to 4.3 min.", "r²SCAN relaxation in a fixed cell, 3 runs (cell with vacuum): from 65 s (108 atoms, 6 k-points, 8 steps) to 77 s (108 atoms, 9 k-points, 8 steps) on 16 vCPUs (AMD EPYC), summing to 3.5 min.", "r²SCAN single point, 5 runs (cell with vacuum): from 18 s (108 atoms, 4 k-points) to 39 s (180 atoms, 4 k-points) on 16 vCPUs (AMD EPYC), summing to 2.3 min.", "r²SCAN single point (72 atoms, 4 k-points, cell with vacuum): 45 s on 4 vCPUs (AMD EPYC).", "r²SCAN single point with band energies, 3 runs (cell with vacuum): from 84 s (180 atoms, 4 k-points, bands at 6 k-points) to 1.7 min (108 atoms, 9 k-points, bands at 16 k-points) on 16 vCPUs (AMD EPYC), summing to 4.6 min.", "r²SCAN single point with band energies (36 atoms, 3×3×3 k-mesh, bands at 1 k-point): 12 s on 4 vCPUs (AMD EPYC).", "HSE06 single point (36 atoms, 3×3×3 k-mesh): 20 s on 16 vCPUs (AMD EPYC).", "HSE06 single point with band energies (36 atoms, 3×3×3 k-mesh, bands at 1 k-point): 25 s on 16 vCPUs (AMD EPYC).", "HSE06 single point, 3 runs (4 k-points, cell with vacuum): from 80 s (72 atoms) to 2.2 min (108 atoms) on 16 vCPUs (AMD EPYC), summing to 5.0 min.", "Together these used 13 vCPU-hours and 5 s of an H100.", "These runs were for 3 cuts of its faces together."]}}